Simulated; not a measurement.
{"formula": "Mg2ZrRh", "space_group": "I4/mmm", "property": "Bader charges", "method": {"name": "r²SCAN, with Bader's analysis of the density", "program": "our DFT code", "known_error": "In our tests on over 100 crystals, our DFT code's and VASP's mean charges of an element differed by 0.01 e in the median, and by about 0.3 e at most, in perchlorates, where our DFT code's match a calculation with all the electrons."}, "notes": ["Sites are numbered by element in the order of the structure's list, and are given only where an element's atoms differ by 0.05 e or more.", "A Bader charge is not an oxidation state: in a salt it's usually smaller, and in an alloy it also counts how the atoms share the space.", "Our own script averages the atoms' charges, and gives any maximum of the density on a bond between two like atoms of a non-metal or metalloid to those atoms.", "Electrons between the atoms, as in an electride, count as an atom's unless the density has a maximum there."], "values": {"mean_charges_e": {"Mg": 0.87, "Zr": 0.54, "Rh": -2.28}, "charges_of_unlike_sites_e": {"Mg1": 0.39, "Mg2": 1.36}, "mean_basin_volumes_Å3": {"Mg": 12.6, "Zr": 23.9, "Rh": 28.9}}, "structure": {"cell": {"a": 4.331, "c": 16.602}, "sites": [["Mg", "4c", 0, 0.5, 0], ["Mg", "4e", 0, 0, 0.1443], ["Zr", "4e", 0, 0, 0.3508], ["Rh", "4d", 0, 0.5, 0.25]], "relaxed_in": "r²SCAN", "starting_structure": "a calculated one from the Alexandria database"}, "ground_state": {"method": "r²SCAN", "program": "our DFT code", "energy_above_hull_meV_per_atom": 59, "magnetic_order": "none"}, "run_times": {"this_property": ["Our DFT code, r²SCAN single point with Bader charges (8 atoms, 512 k-points): 24 s on 4 vCPUs (Intel Xeon)."]}}